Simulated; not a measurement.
{"formula": "GaSiSe3", "space_group": "P-31m", "property": "electronic permittivity and Born charges", "method": {"name": "HSE06 perturbation theory, with the ions held, on the structure from r²SCAN+rVV10", "program": "dft", "known_error": "In our tests of HSE06 on 19 crystals without moments, the electronic permittivity was typically 2% from the measured one, and at worst 35% too low."}, "notes": ["The indices and the reflectance, at normal incidence, hold well below the gap and above the vibrations, and the polarisability is by Clausius and Mossotti's relation. A single permittivity is a mean over directions, and the single index and the reflectance follow from the mean electronic permittivity. The principal indices are listed lowest first, and the birefringence is their spread.", "Tensors have x along a and y in the plane of a and b, and a Born tensor is that of the atom at its site's listed position, with a row for each direction of the field.", "The structure's stability wasn't tested in HSE06.", "The remaining notes are on the crystal's structure and ground state.", "The gap in r²SCAN+rVV10 is typically 20 to 30% too narrow, by our tests."], "caution": "Some of these results are doubtful; see the notes after them.", "values": {"electronic_permittivity": 8.07, "refractive_index": 2.84, "principal_refractive_indices": [2.335, 3.063, 3.063], "birefringence": 0.728, "reflectance_below_the_gap": 0.23, "electronic_polarisability_Å3_per_formula_unit": 19.3, "electronic_permittivity_tensor": [[9.38, 0, 0], [0, 9.38, 0], [0, 0, 5.45]], "born_charges_e": [{"site": "Ga", "mean": 3.54, "tensor": [[4.36, 0, 0], [0, 4.36, 0], [0, 0, 1.92]]}, {"site": "Si", "mean": 1.84, "tensor": [[2.53, 0, 0], [0, 2.53, 0], [0, 0, 0.46]]}, {"site": "Se", "mean": -1.79, "tensor": [[-2.64, 0, 0.4], [0, -1.95, 0], [0.23, 0, -0.79]]}]}, "structure": {"cell": {"a": 6.315, "c": 6.682}, "sites": [["Ga", "2c", "1/3", "2/3", 0], ["Si", "2e", 0, 0, 0.1688], ["Se", "6k", 0.3505, 0, 0.2493]], "relaxed_in": "r²SCAN+rVV10", "starting_structure": "a calculated one from the Alexandria database"}, "ground_state": {"method": "r²SCAN+rVV10", "program": "dft", "energy_above_hull_meV_per_atom": 58, "magnetic_order": "none"}, "notes_on_the_results": {"notes": ["Those differ slightly, which adds to the error of any difference between the runs, and can by itself fail a check.", "The field's first k-mesh was too coarse, so HSE06's response is from a finer one.", "Where the gap without exact exchange is narrow or closed, as it is here, HSE06's electronic permittivity can be far off."]}, "run_times": {"this_property": ["HSE06 single point (10 atoms, 3×3×3 k-mesh): 12 s on 16 vCPUs (Intel Xeon).", "HSE06 DFPT permittivity and Born charges with their ground state (10 atoms, 3×3×3 k-mesh): 5.4 min on 16 vCPUs (Intel Xeon).", "r²SCAN DFPT permittivity and Born charges with their ground state (10 atoms, 3×3×3 k-mesh): 2.4 min on 4 vCPUs (Intel Xeon).", "r²SCAN DFPT permittivity and Born charges with their ground state (10 atoms, 81 k-points, further k-points of its own for the field's response): 47 s on 16 vCPUs (Intel Xeon).", "HSE06 DFPT permittivity and Born charges with their ground state (10 atoms, 81 k-points, further k-points of its own for the field's response): 6.9 min on 32 vCPUs (Intel Xeon).", "Together these used 5.5 vCPU-hours."]}}